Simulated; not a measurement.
{"formula": "Li3PmY2S6", "space_group": "C2/m", "property": "relaxed structure and formation energy", "method": {"name": "r²SCAN", "program": "our DFT code", "known_error": "On compounds of trivalent lanthanides with 4f in the core in our tests, it missed measured volumes by 1.5% and five formation enthalpies by 0.1 eV per atom on average. Its competing phases and elements may have used any of our builds. Put on one zero, their energies agreed within 0.13 meV per atom in nine of ten, but about one magnetic run in fifty ended in another state."}, "notes": ["A learned potential took the relaxation's first steps, and DFT finished it. No distortion of lower symmetry was looked for, except any that an order of spins or orbitals brings, so the crystal may be unstable against one.", "The hull is built from a list of measured and predicted phases of these elements, in the same method. Most of those were relaxed by a learned potential and then loosely by DFT, which in a few left the potential's cell as it was.", "The density takes Pm's mass number as 145.", "A label such as Li1 counts that element's sites, in the structure's order.", "Our list of phases has no other structure of this formula, so none was compared.", "Pm is calculated as trivalent, with its 4f electrons held in the core, so their moment and levels are left out. Its PAW file is pslibrary's, regenerated with an added f projector that was set by agreement with VASP.", "Holding 4f in the core leaves false steps in formation energy from one lanthanide to the next. The energy above the hull mostly cancels these steps. A frozen 4f shell overstates the lanthanides' contraction. In our r²SCAN tests against measured cells, insulators' volumes were typically 2% too large with Pr or Nd and 1 to 2% too small with Dy to Tm, against 0.5% too large with Y, La or Lu.", "Promethium has no stable isotope, so this crystal is radioactive.", "The gap in r²SCAN is usually too narrow, but the 4f levels that are left out, above all Pr's and Tb's, can really lie inside a wide gap, and make the real one narrower still."], "values": {"formation_energy_eV_per_atom": -2.1, "energy_above_hull_meV_per_atom": 3, "band_gap_eV": 2.29, "gap_is_direct": false, "least_direct_gap_eV": 2.74, "density_g_per_cm3": 3.55, "volume_Å3_per_atom": 20.9, "magnetic_order_without_4f_moments": "none", "dimensions_of_bonding": 3, "is_polar": false, "nearest_neighbours_Å": {"Li–S": 2.68, "Y–S": 2.74, "Pm–S": 2.8}, "neighbours": {"Li1": "6 S (2 at 2.70 and 4 at 2.78 Å) [LiS₆ octahedron, angles 87 to 93°]", "Li2": "6 S (2 at 2.68, 2 at 2.77 and 2 at 2.81 Å) [LiS₆ octahedron]", "Pm": "6 S at 2.80 Å [PmS₆ octahedron]", "Y": "6 S at 2.74 Å [YS₆ octahedron]", "S1": "3 Li (1 at 2.70 and 2 at 2.81 Å), 2 Y at 2.74 Å and 1 Pm at 2.80 Å", "S2": "3 Li (1 at 2.68, 1 at 2.77 and 1 at 2.78 Å), 2 Y at 2.74 Å and 1 Pm at 2.80 Å"}, "shortest_distances_of_other_pairs_Å": {"Li–Y": 3.82, "Li–Pm": 3.85, "Li–Li": 3.9, "Y–Y": 3.94, "Pm–Y": 3.95}, "lowest_mixture_of_other_formulas": [{"formula": "LiYS2", "space_group": "R-3m", "share_of_atoms": 0.667, "formation_energy_eV_per_atom": -2.123, "structure_is_from": "the Materials Project"}, {"formula": "Pm2S3", "space_group": "Pnma", "share_of_atoms": 0.208, "formation_energy_eV_per_atom": -2.397, "structure_is_by_analogy": true}, {"formula": "Li2S", "space_group": "Fm-3m", "share_of_atoms": 0.125, "formation_energy_eV_per_atom": -1.511, "structure_is_from": "the Materials Project"}], "energy_above_that_mixture_meV_per_atom": 3}, "structure": {"cell": {"a": 6.84, "b": 11.852, "c": 6.593, "beta": 110.16}, "sites": [["Li", "2a", 0, 0, 0], ["Li", "4g", 0, 0.3293, 0], ["Pm", "2d", 0, 0.5, 0.5], ["Y", "4h", 0, 0.1664, 0.5], ["S", "4i", 0.2431, 0, 0.752], ["S", "8j", 0.2464, 0.1703, 0.2492]], "relaxed_in": "r²SCAN", "before_relaxation": {"source": "a calculated one from the Alexandria database", "space_group": "C2/m", "cell": {"a": 6.848, "b": 11.868, "c": 6.594, "beta": 110.18}, "sites": [["Li", "2a", 0, 0, 0], ["Li", "4g", 0, 0.3303, 0], ["Pm", "2d", 0, 0.5, 0.5], ["Y", "4h", 0, 0.1665, 0.5], ["S", "4i", 0.2442, 0, 0.7533], ["S", "8j", 0.2464, 0.17, 0.248]]}}, "notes_on_the_results": {"notes": ["Through its 6 S, each Li shares edges with 6 Li, 2 Pm and 4 Y, and corners with 2 Pm and 4 Y. Through its 6 S, Pm shares edges with 6 Li and 6 Y, and corners with 6 Li. Through its 6 S, Y shares edges with 6 Li, 3 Pm and 3 Y, and corners with 6 Li.", "The formation energy is relative to bcc Li, double hcp Pm, hcp Y (ferromagnetic in r²SCAN, unlike the real metal; the moments lower that metal by about 40 meV per Y atom) and orthorhombic S₈.", "No moments survive from a start with parallel spins.", "The band gap is indirect, from Γ to the zone-boundary point k = (0, 1, 0). The least direct gap lies at the zone-boundary point k = (0.5, 0.5, −0.5). Here k is in the reciprocal axes of the conventional cell."]}, "run_times": {"relaxation_and_ground_state": ["The learned potential PET-OMat, first guess at the structure, which DFT may not use (12 atoms): 8 s on 4 vCPUs (Intel Xeon).", "Our DFT code, r²SCAN single point, 2 runs (12 atoms): 17 s (36 k-points, spin-polarised) and 32 s (180 k-points) on 4 vCPUs (Intel Xeon).", "Our DFT code, r²SCAN relaxation (12 atoms, 36 k-points, 6 steps): 20 s on 4 vCPUs (Intel Xeon).", "Our DFT code, r²SCAN single point with band energies (12 atoms, 36 k-points, bands at 97 k-points): 6 s on 16 vCPUs (Intel Xeon).", "Our DFT code, r²SCAN single point with band energies, 2 runs (12 atoms, 36 k-points): 15 s (bands at 47 k-points) and 15 s (bands at 34 k-points) on 4 vCPUs (Intel Xeon).", "Together these used 8.7 vCPU-minutes."]}}